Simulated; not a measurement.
{"formula": "Ba2SrMg", "space_group": "P4mm", "property": "magnetic moments under pressure", "method": {"name": "r²SCAN, from cells of slightly less and more volume with the shape and atoms relaxed, at 0 K", "program": "dft", "known_error": "In our tests of r²SCAN on three strongly magnetic metals, the net moment's fall with pressure was within 12% of the measured one in two of them, but three times too small in YFe₂, and in 29 crystals whose d ln m/d ln V was 1 or more, another meta-GGA found no magnetic order in half, and typically differed by a factor of two in the rest."}, "caution": "Some of these results are doubtful; see the notes after them.", "structure": {"cell": {"a": 4.358, "c": 11.042}, "sites": [["Ba", "1a", 0, 0, 0], ["Ba", "1b", 0.5, 0.5, 0.3252], ["Sr", "1a", 0, 0, 0.6299], ["Mg", "1b", 0.5, 0.5, 0.8028]], "relaxed_in": "r²SCAN", "starting_structure": "a calculated one from the Alexandria database"}, "values": {"log_moment_slope_with_log_volume": 0.2, "hydrostatic_bulk_modulus_GPa": 11.9}, "ground_state": {"method": "r²SCAN", "program": "dft", "energy_above_hull_meV_per_atom": 32, "magnetic_order": "ferromagnetic", "kind_of_order_is_decided_in_this_method": false}, "notes_on_the_results": {"notes": ["With 2% less and more volume (steps of 0.02 in ln V), and the shape and atoms relaxed, in the same magnetic order, the pressure changes by +0.25 and −0.23 GPa, which is a bulk modulus of 11.9 GPa. Each 1% of volume changes a by 0.33% and c by 0.34%.", "The integral of the spin density's size, which is 0.38 μB per atom, changes by −0.46% when squeezed and by +0.36% when stretched, so d ln m/d ln V is 0.20. The net moment changes by −0.002 and +0.001 μB per formula unit.", "Its elastic constants didn't settle whether the structure is mechanically stable, and these results are for it with its symmetry kept.", "The remaining notes are on the crystal's structure and ground state.", "Another structure of this formula, one from Alexandria in space group P4/mmm, lies 6 meV per atom below the crystal.", "The magnetic order is undecided, since a rougher run with opposed spins, which are slight within the atomic spheres, ended near or below parallel spins and wasn't followed up. DFT often gives a metal weak moments that the real one lacks, so this one's may not be real."]}, "run_times": {"this_property": ["r²SCAN relaxation in a fixed cell, 5 runs (4 atoms, 968 k-points, spin-polarised): from 53 s (1 step) to 1.9 min (3 steps) on 16 vCPUs (Intel Xeon), summing to 6.1 min."]}}